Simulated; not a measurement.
{"material": "amorphous SiO₂/largely crystalline HfO₂ with an oxide layer of 75% U and 25% Yb", "family": "dipole layers between amorphous silica and largely crystalline hafnia", "design": {"dopant": "U", "codopant": "Yb", "share": 25}, "added_cations_1e14_per_cm2": {"U": 5.44, "Yb": 1.81}, "method": "Learned potentials made this structure. NEP89 quenched the two films, and PET-MAD relaxed them, and then, with every mass set to 25 u, melted the middle of the stack at 5000 K, held it at 3200 K for 4.5 ps, cooled it to 1400 K in 9 ps and then to 100 K, and relaxed it. r²SCAN in VASP at 420 eV (PAW, Γ point, dipole correction) then relaxed it for up to 12 steps, towards 0.12 eV/Å. Atoms tagged 0 stayed where the potentials put them, and those tagged 2 moved as one body. A threshold shift is the vacuum step of a blank, which is the same stack with a layer of HfO₂, less this stack's. The learned potential is poor for open 4f shells, so it melted Lu in place of Yb, and only the DFT relaxation tells the two apart. There Yb is trivalent, with its 4f electrons held in the core, so their levels are left out of the gap. Our DFT code has no PAW file of Eu, Gd or Yb with 4f in the core, so VASP calculated these cells. The undoped ones are our DFT code's.", "check_against_measurements": "This method missed its check: for six elements, differences between mean shifts were 0.32 V off, where 0.25 was allowed and predicting no change gives 0.44. That supports a large change's direction, and not its size. The other quantities are unchecked. No measured shift was compared for U. No measured shift was compared for Yb.", "limits": "There is no silicon channel, gate metal or fixed charge, and the layer was put at the interface by hand. The potentials have no explicit long-range electrostatics. PET-MAD's energies favour large dipoles more than r²SCAN's do, so it probably exaggerates differences between layers. The slab's free faces can set its gap. The melt's height is fixed by an assumed volume for each oxide, which the added thickness mostly repeats.", "note": "This is one small glass. Its step scatters from glass to glass by 0.6 to 1.2 V, depending on the layer, so only the mean of many is a prediction. A state's shares are of its weight inside VASP's PAW spheres, and another division would give other shares.", "zero_of_the_shifts": "The blank only adds HfO₂ to HfO₂, which should shift nothing, yet its vacuum step lies 0.26 ± 0.05 V from that of the stack with no layer, for an unknown cause. So the zero of these shifts is unsure by about that much, and those from the blank were mostly more negative than the measured ones. This layer's mean shift is negative from the blank and positive from the stack with no layer, so the calculation doesn't show which way it moves a threshold.", "threshold_shift_of_all_cells_V": {"mean": -0.079, "standard_error": 0.065, "cells": 127, "mean_from_the_stack_with_no_layer": 0.186}, "r2SCAN": {"vacuum_step_hafnia_less_silica_eV": -0.621, "slab_gap_eV": 0.841, "highest_filled_state_shares": {"O": 0.94, "Si": 0.0, "Hf": 0.06, "Yb": 0.0, "U": 0.0}, "lowest_empty_state_shares": {"O": 0.02, "Si": 0.0, "Hf": 0.0, "Yb": 0.0, "U": 0.98}, "threshold_shift_V": -0.153, "largest_force_left_eV_per_angstrom": 0.093, "dopants": {"U": {"effective_coordination_number": 4.28, "oxygen_bond_angstrom": 2.013, "share_of_its_oxygens_on_Si": 0.33, "share_of_its_oxygens_on_Hf": 0.47}, "Yb": {"effective_coordination_number": 4.3, "oxygen_bond_angstrom": 2.145, "share_of_its_oxygens_on_Si": 0.55, "share_of_its_oxygens_on_Hf": 0.45}}, "Si_O_Si_bridges": 38, "oxygens_on_one_Si": 20, "O_O_bonds": 0}, "structure_from_the_learned_potentials": {"cell_angstrom": [10.5, 10.5, 30.0], "elements": "O O O O O O Si O O O O Si O Si O O O O O O Si Si O O O Si O O Si Si O O Si O O O Si Si O O O Si O Si O Si O O O O O Si Si Si O O Si Si O Si O Si O Si O O O Si O O O Si O O O Hf O O O Hf Hf Hf O O O Hf Hf O O O O O O O O O O O Hf O O Hf O Hf O Hf O O Hf Hf O O Hf O O Hf Hf Hf O O O O O Hf Hf Hf O O O O O O Hf O O O Hf Hf O O Hf Hf O O Yb O O U U O O O O O O O O U Yb U O O O U U O O O O O O O O", "tags": "10001101011011010100010001101011110100110100101110011000110110110010001012112222121121221212222111111221211221212112211222212111121221121112221211111111111111111111111111111", "positions_angstrom": [[6.848, 1.461, 11.239], [0.661, 9.747, 8.029], [6.392, 0.08, 5.764], [7.056, 6.276, 7.654], [5.025, 10.26, 10.276], [6.621, 4.531, 9.65], [3.548, 4.322, 8.275], [5.005, 3.493, 17.723], [1.014, 5.761, 5.406], [7.488, 7.736, 13.743], [1.35, 2.202, 11.204], [2.032, 4.522, 5.705], [3.017, 9.073, 12.642], [5.986, 9.065, 9.626], [0.21, 8.219, 5.911], [8.564, 2.049, 9.292], [8.786, 9.761, 6.753], [3.594, 5.559, 9.295], [6.623, 9.384, 8.178], [3.448, 2.837, 8.923], [7.683, 5.137, 8.584], [6.474, 8.09, 14.95], [4.848, 4.446, 7.306], [6.923, 8.059, 5.828], [3.56, 4.6, 5.053], [10.388, 5.693, 9.239], [5.69, 4.371, 12.175], [0.083, 6.417, 7.817], [1.903, 9.57, 9.087], [8.781, 2.547, 7.778], [7.303, 6.236, 11.609], [5.591, 0.157, 13.013], [6.253, 6.485, 17.535], [4.934, 7.876, 14.394], [0.452, 0.403, 5.65], [9.386, 1.232, 11.636], [10.4, 6.648, 6.207], [6.131, 1.59, 6.331], [0.351, 4.208, 9.553], [9.499, 7.747, 12.04], [1.228, 3.154, 5.256], [0.503, 9.351, 15.098], [7.602, 1.926, 6.89], [0.953, 1.858, 6.217], [0.734, 6.494, 10.412], [5.069, 4.354, 5.699], [8.796, 5.87, 9.52], [5.203, 7.658, 9.534], [1.263, 6.5, 13.048], [2.431, 1.623, 6.826], [10.278, 2.245, 7.271], [8.272, 2.108, 10.865], [6.104, 0.051, 11.483], [3.51, 1.493, 8.018], [5.62, 2.829, 5.379], [5.017, 1.381, 7.484], [9.613, 1.397, 15.959], [6.954, 4.693, 11.258], [8.871, 6.285, 5.721], [3.714, 7.08, 9.83], [1.18, 9.574, 10.598], [7.275, 6.494, 6.062], [8.193, 3.618, 11.489], [8.326, 6.844, 12.714], [2.263, 4.556, 7.317], [8.531, 4.134, 7.646], [2.728, 7.096, 19.175], [10.399, 9.663, 6.583], [6.222, 5.468, 5.307], [3.064, 0.186, 8.828], [0.181, 0.183, 15.995], [7.186, 9.444, 6.643], [10.353, 5.095, 18.522], [4.11, 10.248, 24.935], [5.759, 1.857, 16.112], [0.996, 3.548, 17.781], [9.346, 2.601, 22.933], [7.606, 7.807, 24.889], [7.612, 10.25, 24.938], [5.857, 3.848, 24.517], [3.719, 4.664, 16.544], [7.609, 1.19, 23.412], [9.512, 4.177, 20.912], [8.207, 3.135, 19.02], [4.107, 2.555, 24.884], [2.327, 5.961, 20.656], [4.112, 6.435, 23.412], [9.359, 0.071, 23.124], [2.347, 4.061, 19.98], [4.106, 4.998, 24.943], [4.001, 4.884, 14.659], [2.352, 2.594, 22.932], [0.612, 4.994, 24.947], [9.354, 7.848, 22.932], [5.861, 0.072, 23.12], [2.892, 1.015, 19.018], [0.523, 6.666, 21.232], [4.209, 6.425, 21.298], [9.326, 4.029, 14.599], [4.686, 9.298, 20.435], [0.847, 8.297, 17.881], [5.862, 9.1, 24.51], [5.855, 2.598, 22.929], [5.798, 7.674, 20.744], [7.607, 4.999, 24.947], [9.367, 2.285, 20.627], [8.971, 5.534, 13.411], [0.602, 2.552, 24.888], [9.356, 3.849, 24.522], [4.268, 1.529, 17.465], [5.861, 5.319, 23.128], [2.703, 2.819, 16.967], [7.609, 6.438, 23.417], [1.665, 9.267, 20.499], [0.605, 1.391, 21.385], [2.363, 9.097, 24.51], [0.613, 6.432, 23.415], [8.599, 5.168, 19.527], [9.818, 5.498, 15.982], [2.368, 7.844, 22.925], [7.602, 2.556, 24.89], [4.116, 7.805, 24.883], [9.36, 5.322, 23.135], [2.281, 2.138, 20.607], [4.109, 1.186, 23.41], [4.141, 5.432, 12.785], [6.597, 9.633, 15.337], [7.746, 6.557, 21.123], [2.928, 4.256, 12.059], [0.617, 7.803, 24.882], [7.624, 1.339, 21.248], [2.36, 5.316, 23.125], [9.36, 9.101, 24.515], [5.817, 1.201, 18.794], [6.246, 7.369, 18.877], [0.61, 10.244, 24.941], [6.997, 3.018, 17.342], [5.879, 0.506, 20.607], [3.902, 0.37, 15.691], [2.357, 0.068, 23.121], [0.608, 1.184, 23.414], [2.358, 3.848, 24.518], [7.632, 3.617, 15.506], [5.862, 7.847, 22.925], [6.975, 1.024, 14.727], [3.944, 9.465, 17.731], [3.45, 6.96, 11.421], [3.735, 9.753, 14.221], [1.064, 7.959, 11.928], [4.728, 6.179, 17.206], [7.019, 9.256, 10.926], [9.634, 9.912, 19.958], [0.461, 2.321, 19.184], [2.041, 8.899, 15.268], [8.24, 1.264, 16.761], [2.294, 1.031, 13.661], [9.092, 7.194, 18.934], [0.09, 6.816, 17.094], [0.993, 4.412, 11.577], [0.654, 1.276, 12.675], [6.916, 7.169, 16.223], [4.132, 1.383, 21.283], [0.241, 3.36, 13.297], [9.202, 8.304, 20.688], [2.784, 9.236, 19.106], [10.049, 8.129, 15.516], [2.659, 8.113, 9.097], [1.87, 5.338, 16.971], [10.341, 2.847, 16.267], [0.31, 9.666, 13.491], [7.239, 9.186, 20.845], [7.176, 5.163, 17.91], [9.148, 1.604, 14.385]]}, "structure_after_r2SCAN": {"cell_angstrom": [10.5, 10.5, 30.0], "elements": "O O O O O O Si O O O O Si O Si O O O O O O Si Si O O O Si O O Si Si O O Si O O O Si Si O O O Si O Si O Si O O O O O Si Si Si O O Si Si O Si O Si O Si O O O Si O O O Si O O O Hf O O O Hf Hf Hf O O O Hf Hf O O O O O O O O O O O Hf O O Hf O Hf O Hf O O Hf Hf O O Hf O O Hf Hf Hf O O O O O Hf Hf Hf O O O O O O Hf O O O Hf Hf O O Hf Hf O O Yb O O U U O O O O O O O O U Yb U O O O U U O O O O O O O O", "tags": "10001101011011010100010001101011110100110100101110011000110110110010001012112222121121221212222111111221211221212112211222212111121221121112221211111111111111111111111111111", "positions_angstrom": [[6.784, 1.5, 11.101], [0.661, 9.747, 8.029], [6.392, 0.08, 5.764], [7.056, 6.276, 7.654], [5.012, 10.193, 10.316], [6.629, 4.563, 9.675], [3.548, 4.322, 8.275], [5.191, 3.398, 17.695], [1.014, 5.761, 5.406], [7.631, 7.658, 13.825], [1.236, 2.146, 11.236], [2.032, 4.522, 5.705], [3.118, 9.053, 12.661], [6.023, 9.049, 9.639], [0.21, 8.219, 5.911], [8.635, 2.062, 9.308], [8.786, 9.761, 6.753], [3.607, 5.571, 9.277], [6.623, 9.384, 8.178], [3.448, 2.837, 8.923], [7.683, 5.137, 8.584], [6.594, 8.054, 15.001], [4.848, 4.446, 7.306], [6.923, 8.059, 5.828], [3.56, 4.6, 5.053], [10.404, 5.699, 9.241], [5.681, 4.517, 12.183], [0.083, 6.417, 7.817], [1.91, 9.567, 9.08], [8.781, 2.547, 7.778], [7.474, 6.222, 11.655], [5.715, 0.171, 13.019], [6.45, 6.34, 17.549], [5.05, 7.869, 14.417], [0.452, 0.403, 5.65], [9.277, 1.197, 11.744], [10.4, 6.648, 6.207], [6.131, 1.59, 6.331], [0.385, 4.225, 9.573], [9.684, 7.664, 12.194], [1.228, 3.154, 5.256], [0.733, 9.256, 15.184], [7.602, 1.926, 6.89], [0.953, 1.858, 6.217], [0.745, 6.532, 10.416], [5.069, 4.354, 5.699], [8.814, 5.86, 9.513], [5.252, 7.63, 9.575], [1.481, 6.445, 13.084], [2.431, 1.623, 6.826], [10.278, 2.245, 7.271], [8.256, 2.103, 10.865], [6.136, 0.068, 11.458], [3.51, 1.493, 8.018], [5.62, 2.829, 5.379], [5.017, 1.381, 7.484], [9.848, 1.266, 16.075], [6.98, 4.728, 11.278], [8.871, 6.285, 5.721], [3.741, 7.085, 9.803], [1.227, 9.555, 10.618], [7.275, 6.494, 6.062], [8.178, 3.605, 11.516], [8.468, 6.757, 12.813], [2.263, 4.556, 7.317], [8.531, 4.134, 7.646], [3.048, 7.044, 19.248], [10.399, 9.663, 6.583], [6.222, 5.468, 5.307], [3.064, 0.186, 8.828], [0.43, 0.06, 16.129], [7.186, 9.444, 6.643], [10.496, 4.961, 18.539], [4.378, 10.151, 24.972], [5.982, 1.624, 16.261], [1.191, 3.44, 17.861], [9.614, 2.505, 22.971], [7.874, 7.711, 24.927], [7.88, 10.154, 24.975], [6.125, 3.752, 24.555], [3.868, 4.567, 16.564], [7.876, 1.094, 23.45], [9.677, 4.131, 20.931], [8.358, 3.037, 19.109], [4.375, 2.458, 24.922], [2.618, 5.907, 20.731], [4.38, 6.338, 23.449], [9.627, -0.026, 23.161], [2.567, 3.997, 20.093], [4.374, 4.902, 24.98], [3.987, 4.82, 14.659], [2.62, 2.498, 22.97], [0.88, 4.898, 24.985], [9.622, 7.752, 22.969], [6.129, -0.025, 23.158], [3.07, 0.93, 19.104], [0.786, 6.604, 21.259], [4.496, 6.335, 21.356], [9.472, 3.972, 14.738], [4.978, 9.213, 20.406], [1.18, 8.22, 17.902], [6.129, 9.004, 24.547], [6.123, 2.502, 22.967], [6.063, 7.591, 20.806], [7.875, 4.903, 24.984], [9.597, 2.227, 20.707], [9.112, 5.429, 13.475], [0.87, 2.456, 24.925], [9.624, 3.753, 24.559], [4.429, 1.414, 17.514], [6.128, 5.223, 23.165], [2.884, 2.735, 17.042], [7.877, 6.342, 23.455], [1.915, 9.168, 20.565], [0.849, 1.317, 21.431], [2.63, 9.0, 24.548], [0.881, 6.336, 23.452], [8.744, 5.064, 19.548], [9.966, 5.409, 16.056], [2.636, 7.747, 22.963], [7.869, 2.46, 24.928], [4.384, 7.709, 24.92], [9.628, 5.226, 23.172], [2.532, 2.069, 20.715], [4.376, 1.089, 23.447], [4.06, 5.418, 12.804], [6.694, 9.611, 15.323], [8.035, 6.498, 21.17], [2.919, 4.224, 11.996], [0.885, 7.706, 24.919], [7.889, 1.226, 21.29], [2.628, 5.22, 23.162], [9.628, 9.005, 24.552], [6.022, 1.204, 18.88], [6.471, 7.095, 18.972], [0.878, 10.147, 24.978], [7.161, 2.857, 17.449], [6.124, 0.446, 20.658], [3.923, 0.485, 15.643], [2.625, -0.028, 23.159], [0.876, 1.088, 23.452], [2.626, 3.752, 24.555], [7.788, 3.348, 15.483], [6.129, 7.751, 22.963], [7.19, 1.001, 14.782], [4.185, 9.561, 17.725], [3.431, 6.962, 11.395], [3.907, 9.765, 14.227], [1.214, 7.918, 11.942], [4.932, 6.046, 17.173], [7.093, 9.3, 10.898], [9.88, 9.768, 19.932], [0.638, 2.258, 19.255], [2.294, 8.849, 15.275], [8.468, 1.151, 16.862], [2.329, 0.943, 13.589], [9.361, 7.094, 18.958], [0.301, 6.713, 17.214], [0.957, 4.344, 11.62], [0.609, 1.188, 12.735], [7.055, 7.171, 16.292], [4.382, 1.286, 21.328], [0.313, 3.262, 13.384], [9.49, 8.197, 20.772], [3.03, 9.178, 19.136], [10.316, 8.005, 15.626], [2.688, 8.117, 9.073], [2.045, 5.276, 17.072], [10.54, 2.748, 16.336], [0.444, 9.56, 13.584], [7.546, 9.07, 20.882], [7.407, 5.012, 17.826], [9.413, 1.364, 14.479]]}, "run_times": ["melt and quench of 2 cells with the learned potential PET-MAD, 64 runs (173 atoms): 2,969 to 5,810 s each on 4 vCPUs (AMD EPYC, Intel Xeon).", "r²SCAN relaxation in VASP, 127 runs (173 atoms): 1,730 to 6,597 s each on 16 vCPUs (AMD EPYC, Intel Xeon).", "HSE06 single point in VASP, 4 runs (173 atoms): 1,782 to 3,195 s each on 16 vCPUs (AMD EPYC, Intel Xeon).", "r²SCAN relaxation in VASP, with no result as it passed its time limit: 24,004 s on 16 vCPUs (Intel Xeon)."]}